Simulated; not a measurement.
{"formula": "Y5In6", "space_group": "Immm", "property": "Bader charges", "method": {"name": "r²SCAN, with Bader's analysis of the density", "program": "our DFT code", "known_error": "In our tests on over 100 crystals, our DFT code's and VASP's mean charges of an element differed by 0.01 e in the median, and by about 0.3 e at most, in perchlorates, where our DFT code's match a calculation with all the electrons."}, "notes": ["Sites are numbered by element in the order of the structure's list, and are given only where an element's atoms differ by 0.05 e or more.", "A Bader charge is not an oxidation state: in a salt it's usually smaller, and in an alloy it also counts how the atoms share the space.", "Our own script averages the atoms' charges, and gives any maximum of the density on a bond between two like atoms of a non-metal or metalloid to those atoms.", "Electrons between the atoms, as in an electride, count as an atom's unless the density has a maximum there."], "structure": {"cell": {"a": 5.262, "b": 7.312, "c": 15.73}, "sites": [["Y", "2a", 0, 0, 0], ["Y", "4i", 0, 0, 0.3218], ["Y", "4j", 0.5, 0, 0.1585], ["In", "4h", 0, 0.2107, 0.5], ["In", "8l", 0, 0.2717, 0.1554]], "relaxed_in": "r²SCAN", "starting_structure": "a calculated one from the Alexandria database"}, "values": {"mean_charges_e": {"Y": 1.42, "In": -1.18}, "charges_of_unlike_sites_e": {"In1": -0.91, "In2": -1.32}, "mean_basin_volumes_Å3": {"Y": 18.5, "In": 35.0}}, "ground_state": {"method": "r²SCAN", "program": "our DFT code", "energy_above_hull_meV_per_atom": 100, "magnetic_order": "none"}, "run_times": {"this_property": ["Our DFT code, r²SCAN single point with Bader charges (11 atoms, 320 k-points): 12 s on 16 vCPUs (AMD EPYC)."]}}